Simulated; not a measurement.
{"material": "V on InGaAs₂(110)", "family": "semiconductors under one contact", "design": {"semiconductor": "InGaAs2", "face": "(110)", "contact": "V"}, "name": "V on InGaAs₂(110)", "semiconductor": "InGaAs2", "semiconductor_face": "(110)", "contact": "V", "contact_structure": "bcc", "contact_space_group": "Im-3m", "spin": "none, so any magnetic order is left out", "terminating_element": null, "segregated_element": null, "method": "Periodic cells of alternating semiconductor and contact, each with two interfaces and its own orientation of the contact, which takes the strain. The learned potential PET-MAD chose each cell's endings and arrangement. Our DFT code then relaxed all but the semiconductor's middle in r²SCAN (PAW, 480 eV). A barrier joins r²SCAN's Fermi level to the bulk's HSE06 band edges through the electrostatic potential in that middle, with spin–orbit coupling in the valence edge. It and the interface energy are means of the cell's two interfaces. The interface energy is against the bulk semiconductor and the strained contact, whose strain energy is the learned potential's, at the chemical potentials given, which are in the middle of any range that is left free, and against the pure element for any added atoms. That with no reservoir has each cell at the potentials that favour it least, of those that the two crystals allow with the difference between the two mixed elements held as given. A relaxation has settled once its forces are under 0.12 eV/Å and the next step promises under 0.03 eV, or once they are under 0.35 eV/Å and two steps have gained under 0.03 eV.", "check_against_measurements": {"summary": "The calculated electron barriers were compared with 84 published values, for cleanly laid metals and a few silicides on 16 semiconductors, and their difference between two semiconductors under one contact was 0.42 eV off (root mean square), or 0.38 eV without two partly finished cases. Diamond, SiC, GaN and ZnO were then set aside, as their barriers had been 0.6 to 1.2 eV off in separate checks of changing the contact, and on the other eleven it was 0.30 eV off, against 0.58 eV for predicting none, with barriers that were 0.16 eV too low on average, and nearly 0.4 eV on ZnS, ZnTe and CdTe. The difference between two contacts on one III–V crystal was worse than predicting none, and so was that between two nitrides or other such compounds on Si or Ge. On Ge, counting a later comparison, six of the seven contacts that were calculated under 0.35 eV measure 0.49 to 0.60. The ordered alloys, InAs, GaSb, AlSb, AlP, BP, BAs, BeTe, CdSe, the polar faces of CdS, compound contacts on any of these but Si and Ge, hole barriers, interface energies and the effect of changing the face are unchecked.", "properties": {"electron barrier": {"bar": "missed, with an error in a change of 0.42 eV, against a bar of 0.40 and 1.50 for predicting no change, once two partly finished cases are counted", "least_change_taken_as_resolved": "0.45 eV"}}, "failed": {"a barrier's change between two contacts on one III–V crystal": "an error in a change of 0.22 eV, against a bar of 0.40 and 0.17 for predicting no change", "a barrier's change between two nitrides or other such compounds on Si or Ge": "an error in a change of 0.36 eV, against a bar of 0.40 and 0.26 for predicting no change"}}, "notes": ["arsenic's chemical potential is against its layers as r²SCAN relaxed them, which lie much further apart than in grey arsenic", "every interface is clean and at 0 K; the search lets the outer 3 to 4 Å of each crystal mix, which for a reactive metal can take up most or all of the contact, as that may be only 11 Å thick", "the search is short and can miss the lowest arrangement, and the barriers have no image lowering or band bending", "the k-mesh is shifted to leave out the zone's centre, so states at a band's very edge aren't sampled; a negative barrier means that the Fermi level lies in the band, and its size is rough", "VASP supplied the band edges' small steps from the k-mesh to the true extrema, and the spin–orbit shift", "the two mixed elements' chemical potentials differ as the energies of formation of InAs and GaAs do, or as nearly as the contact allows", "InGaAs₂ is an ordered crystal, which stands for the alloy with equal parts"], "caution": "Some of these results are doubtful; see the notes after them.", "electron_barrier_eV": 0.0, "hole_barrier_eV": 0.52, "hse06_band_gap_eV": 0.52, "interface_energy_J_per_m2": 0.08, "interface_energy_with_no_reservoir_J_per_m2": 0.27, "values_are": "means over the cells", "cells_without_a_result": 0, "barrier_standard_error_eV": 0.08, "barrier_standard_error_is": "from the difference between a cell's two interfaces", "chemical_potentials_against_the_elements_eV": {"In": -0.36, "Ga": -0.49, "As": -0.36, "V": 0.0}, "cells": [{"contact_face": "(110)", "contact_strains_percent": [-0.7, -1.5], "area_angstrom2": 49.2, "formula": "As26Ga12In10V52", "electron_barrier_eV": 0.13, "hole_barrier_eV": 0.39, "interface_energy_J_per_m2": -0.19, "depth_of_the_deepest_atom_whose_bonding_differs_from_the_bulks_angstrom": 4.1, "k_mesh": [4, 4, 1], "largest_force_eV_per_angstrom": 0.096, "relaxation_settled": true, "thickest_mixed_layer_angstrom": 0.5, "contact_atoms": 52, "contact_atoms_over_3.6_angstrom_from_the_semiconductors": 26, "structure_from_the_learned_potential": {"lattice_angstrom": [[4.154, 5.92, 0.0], [-4.154, 5.92, 0.0], [2.072, -1.438, 37.886]], "species": ["V", "V", "V", "V", "V", "V", "V", "V", "As", "As", "V", "V", "V", "V", "V", "V", "As", "As", "Ga", "Ga", "In", "As", "As", "In", "Ga", "Ga", "As", "As", "As", "In", "As", "In", "Ga", "As", "Ga", "As", "As", "In", "As", "In", "Ga", "As", "Ga", "As", "As", "In", "As", "In", "Ga", "As", "Ga", "As", "As", "As", "In", "In", "Ga", "Ga", "As", "As", "V", "V", "V", "V", "V", "V", "As", "As", "V", "V", "V", "V", "V", "V", "V", "V", "V", "V", "V", "V", "V", "V", "V", "V", "V", "V", "V", "V", "V", "V", "V", "V", "V", "V", "V", "V", "V", "V", "V", "V"], "cartesian_positions_angstrom": [[-2.059, 3.647, -15.772], [2.099, 6.442, -15.71], [-2.055, 9.289, -15.671], [-0.013, 10.898, -15.6], [0.053, 4.979, -15.595], [-0.002, 2.031, -15.568], [-2.058, 6.474, -15.559], [0.042, 7.951, -15.566], [2.099, 8.124, -13.81], [2.101, 4.807, -13.642], [-2.058, 4.973, -13.494], [-0.083, 0.553, -13.487], [0.129, 6.468, -13.481], [0.004, 3.514, -13.378], [-2.055, 7.957, -13.314], [0.038, 9.426, -13.378], [0.105, 1.954, -11.408], [-0.065, 7.864, -11.401], [-3.411, 5.324, -11.336], [-0.712, 5.316, -11.334], [-2.068, 8.808, -9.572], [0.047, 10.419, -9.18], [-0.039, 4.487, -9.173], [2.074, 8.674, -9.426], [-0.039, 5.942, -7.218], [0.042, 11.868, -7.218], [-2.072, 7.338, -7.343], [2.077, 7.212, -7.265], [0.0, 10.478, -5.193], [-2.077, 8.88, -5.193], [0.0, 4.557, -5.193], [-2.077, 2.96, -5.193], [-4.154, 5.92, -3.116], [-2.077, 7.283, -3.116], [0.0, 5.92, -3.116], [2.077, 7.283, -3.116], [0.0, 10.478, -1.038], [-2.077, 8.88, -1.038], [0.0, 4.557, -1.038], [-2.077, 2.96, -1.038], [-4.154, 5.92, 1.038], [-2.077, 7.283, 1.038], [0.0, 5.92, 1.038], [2.077, 7.283, 1.038], [0.0, 10.478, 3.116], [-2.077, 8.88, 3.116], [0.0, 4.557, 3.116], [-2.077, 2.96, 3.116], [-4.154, 5.92, 5.193], [-2.077, 7.283, 5.193], [0.0, 5.92, 5.193], [2.077, 7.283, 5.193], [-0.028, 4.473, 7.135], [0.024, 10.391, 7.14], [2.077, 8.659, 7.371], [-2.082, 8.756, 7.48], [-0.715, 5.372, 9.247], [-3.426, 5.369, 9.25], [-0.194, 1.933, 9.361], [0.225, 7.849, 9.366], [0.087, 3.549, 11.307], [-0.06, 9.47, 11.307], [2.092, 8.042, 11.306], [-2.066, 5.065, 11.392], [-0.006, 0.596, 11.436], [0.037, 6.511, 11.436], [2.094, 5.164, 11.633], [-2.06, 7.817, 11.749], [-2.065, 3.532, 13.484], [-0.008, 7.992, 13.519], [0.036, 2.074, 13.519], [0.045, 5.013, 13.541], [-0.019, 10.935, 13.54], [2.091, 3.552, 13.661], [2.091, 6.62, 13.664], [-2.062, 6.369, 13.725], [-2.066, 4.976, 15.768], [-2.064, 7.961, 15.771], [0.033, 3.533, 15.712], [-0.008, 9.452, 15.709], [2.09, 5.03, 15.763], [0.02, 6.495, 15.75], [0.006, 0.576, 15.745], [2.088, 8.008, 15.747], [-2.065, 6.494, 17.916], [2.094, 3.535, 17.914], [0.015, 5.01, 17.942], [0.01, 10.932, 17.924], [2.09, 6.488, 17.909], [0.012, 7.979, 17.932], [0.013, 2.053, 17.923], [-2.069, 3.536, 17.895], [-2.057, 7.972, 20.098], [2.115, 5.019, 20.124], [0.014, 6.468, 20.102], [0.012, 0.596, 20.065], [2.085, 7.976, 20.092], [0.013, 9.431, 20.08], [0.014, 3.577, 20.065], [-2.088, 5.018, 20.119]]}, "structure_relaxed_in_r2scan": {"lattice_angstrom": [[4.154, 5.92, 0.0], [-4.154, 5.92, 0.0], [2.072, -1.426, 37.756]], "species": ["V", "V", "V", "V", "V", "V", "V", "V", "As", "As", "V", "V", "V", "V", "V", "V", "As", "As", "Ga", "Ga", "In", "As", "As", "In", "Ga", "Ga", "As", "As", "As", "In", "As", "In", "Ga", "As", "Ga", "As", "As", "In", "As", "In", "Ga", "As", "Ga", "As", "As", "In", "As", "In", "Ga", "As", "Ga", "As", "As", "As", "In", "In", "Ga", "Ga", "As", "As", "V", "V", "V", "V", "V", "V", "As", "As", "V", "V", "V", "V", "V", "V", "V", "V", "V", "V", "V", "V", "V", "V", "V", "V", "V", "V", "V", "V", "V", "V", "V", "V", "V", "V", "V", "V", "V", "V", "V", "V"], "cartesian_positions_angstrom": [[-2.054, 3.652, -15.774], [2.104, 6.423, -15.737], [-2.052, 9.271, -15.686], [-0.008, 10.892, -15.595], [0.06, 4.97, -15.572], [-0.001, 2.02, -15.578], [-2.056, 6.47, -15.535], [0.048, 7.93, -15.582], [2.1, 8.1, -13.824], [2.104, 4.799, -13.647], [-2.06, 5.004, -13.477], [-0.088, 0.535, -13.497], [0.142, 6.45, -13.49], [-0.01, 3.522, -13.387], [-2.053, 7.916, -13.32], [0.053, 9.433, -13.392], [0.108, 1.961, -11.429], [-0.06, 7.877, -11.423], [-3.401, 5.329, -11.318], [-0.724, 5.329, -11.316], [-2.069, 8.768, -9.585], [0.018, 10.425, -9.172], [-0.016, 4.494, -9.167], [2.073, 8.727, -9.384], [-0.042, 5.942, -7.214], [0.04, 11.865, -7.214], [-2.076, 7.334, -7.323], [2.075, 7.22, -7.253], [0.0, 10.478, -5.193], [-2.077, 8.88, -5.193], [0.0, 4.557, -5.193], [-2.077, 2.96, -5.193], [-4.154, 5.92, -3.116], [-2.077, 7.283, -3.116], [0.0, 5.92, -3.116], [2.077, 7.283, -3.116], [0.0, 10.478, -1.038], [-2.077, 8.88, -1.038], [0.0, 4.557, -1.038], [-2.077, 2.96, -1.038], [-4.154, 5.92, 1.038], [-2.077, 7.283, 1.038], [0.0, 5.92, 1.038], [2.077, 7.283, 1.038], [0.0, 10.478, 3.116], [-2.077, 8.88, 3.116], [0.0, 4.557, 3.116], [-2.077, 2.96, 3.116], [-4.154, 5.92, 5.193], [-2.077, 7.283, 5.193], [0.0, 5.92, 5.193], [2.077, 7.283, 5.193], [-0.01, 4.476, 7.14], [0.014, 10.397, 7.143], [2.08, 8.683, 7.374], [-2.075, 8.74, 7.498], [-0.709, 5.394, 9.251], [-3.422, 5.392, 9.25], [-0.214, 1.955, 9.402], [0.237, 7.872, 9.404], [0.084, 3.564, 11.363], [-0.061, 9.49, 11.359], [2.09, 8.077, 11.33], [-2.062, 5.066, 11.391], [0.002, 0.586, 11.468], [0.023, 6.506, 11.472], [2.086, 5.166, 11.644], [-2.065, 7.83, 11.777], [-2.064, 3.52, 13.513], [-0.016, 7.991, 13.564], [0.038, 2.059, 13.561], [0.045, 4.999, 13.548], [-0.027, 10.922, 13.527], [2.089, 3.555, 13.695], [2.086, 6.622, 13.689], [-2.064, 6.348, 13.745], [-2.058, 4.95, 15.723], [-2.064, 7.942, 15.789], [0.031, 3.516, 15.702], [-0.01, 9.441, 15.669], [2.085, 5.042, 15.783], [0.01, 6.496, 15.734], [0.014, 0.572, 15.692], [2.082, 8.004, 15.692], [-2.061, 6.478, 17.864], [2.105, 3.528, 17.9], [0.028, 5.004, 17.938], [0.005, 10.932, 17.812], [2.1, 6.499, 17.854], [0.005, 7.962, 17.872], [0.021, 2.056, 17.86], [-2.077, 3.52, 17.79], [-2.048, 7.976, 20.034], [2.12, 5.028, 20.052], [0.023, 6.461, 20.041], [0.02, 0.614, 19.928], [2.089, 7.966, 19.99], [0.02, 9.422, 19.944], [0.015, 3.586, 19.994], [-2.081, 5.025, 20.021]]}}, {"contact_face": "(100)", "contact_strains_percent": [4.5, -0.7], "area_angstrom2": 73.8, "formula": "As41Ga17In18V73", "electron_barrier_eV": 0.02, "hole_barrier_eV": 0.49, "interface_energy_J_per_m2": 0.16, "rough_electron_barriers_at_the_semiconductors_upper_and_lower_faces_from_the_field_in_its_middle_eV": [0.13, -0.08], "depth_of_the_deepest_atom_whose_bonding_differs_from_the_bulks_angstrom": 4.1, "k_mesh": [4, 2, 1], "largest_force_eV_per_angstrom": 0.039, "relaxation_settled": true, "thickest_mixed_layer_angstrom": 0.2, "contact_atoms": 73, "contact_atoms_over_3.6_angstrom_from_the_semiconductors": 41, "structure_from_the_learned_potential": {"lattice_angstrom": [[0.0, 5.92, 0.0], [-12.462, 0.0, 0.0], [3.457, 0.226, 38.92]], "species": ["V", "V", "V", "V", "V", "V", "V", "V", "V", "V", "V", "V", "V", "V", "V", "V", "V", "V", "V", "V", "V", "V", "V", "V", "As", "As", "As", "As", "As", "As", "As", "V", "In", "In", "In", "Ga", "Ga", "As", "As", "Ga", "As", "As", "In", "As", "In", "As", "In", "Ga", "As", "Ga", "As", "Ga", "As", "As", "In", "As", "In", "As", "In", "Ga", "As", "Ga", "As", "Ga", "As", "As", "In", "As", "In", "As", "In", "Ga", "As", "Ga", "As", "Ga", "As", "As", "As", "As", "In", "In", "In", "Ga", "Ga", "Ga", "As", "As", "As", "In", "In", "As", "In", "Ga", "Ga", "As", "As", "As", "As", "As", "As", "V", "V", "V", "V", "V", "V", "V", "V", "V", "V", "V", "V", "V", "V", "V", "V", "V", "V", "V", "V", "V", "V", "V", "V", "V", "V", "V", "V", "V", "V", "V", "V", "V", "V", "V", "V", "V", "V", "V", "V", "V", "V", "V", "V", "V", "V", "V", "V"], "cartesian_positions_angstrom": [[-11.19, 0.822, -15.289], [-11.192, 3.78, -15.286], [-1.871, 0.828, -15.258], [-1.871, 3.781, -15.254], [-8.078, 3.792, -15.196], [-8.078, 0.822, -15.197], [-4.977, 3.793, -15.17], [-4.981, 0.827, -15.172], [-0.303, 2.306, -13.82], [-0.305, 5.262, -13.808], [-9.636, 2.314, -13.767], [-9.645, 5.268, -13.75], [-3.408, 5.274, -13.715], [-6.529, 2.316, -13.705], [-3.419, 2.324, -13.708], [-6.525, 5.274, -13.675], [-11.244, 0.834, -12.39], [-11.265, 3.773, -12.382], [-1.808, 0.856, -12.349], [-1.789, 3.777, -12.306], [-8.125, 3.828, -12.239], [-4.933, 3.83, -12.194], [-8.136, 0.806, -12.214], [-4.936, 0.826, -12.192], [-9.7, 2.314, -11.127], [-6.56, 2.313, -11.089], [-3.374, 2.321, -11.04], [-0.249, 2.23, -11.034], [-6.549, 5.287, -10.982], [-3.148, 5.311, -11.0], [-9.938, 5.282, -11.005], [-0.281, 5.301, -10.898], [-4.917, 3.876, -8.957], [-8.822, 3.74, -8.78], [-1.066, 3.596, -8.735], [-0.011, 5.967, -7.274], [-4.283, 5.99, -7.213], [-6.279, 1.554, -7.498], [-10.399, 1.52, -7.499], [-8.356, 6.072, -7.125], [-2.086, 1.452, -7.401], [-8.308, 4.557, -5.193], [-10.385, 2.96, -5.193], [-4.154, 4.557, -5.193], [-6.231, 2.96, -5.193], [-12.462, 4.557, -5.193], [-2.077, 2.96, -5.193], [-8.308, 0.0, -3.116], [-10.385, 1.363, -3.116], [-4.154, 0.0, -3.116], [-6.231, 1.363, -3.116], [-12.462, 0.0, -3.116], [-2.077, 1.363, -3.116], [-8.308, 4.557, -1.038], [-10.385, 2.96, -1.038], [-4.154, 4.557, -1.038], [-6.231, 2.96, -1.038], [-12.462, 4.557, -1.038], [-2.077, 2.96, -1.038], [-8.308, 0.0, 1.038], [-10.385, 1.363, 1.038], [-4.154, 0.0, 1.038], [-6.231, 1.363, 1.038], [-12.462, 0.0, 1.038], [-2.077, 1.363, 1.038], [-8.308, 4.557, 3.116], [-10.385, 2.96, 3.116], [-4.154, 4.557, 3.116], [-6.231, 2.96, 3.116], [-12.462, 4.557, 3.116], [-2.077, 2.96, 3.116], [-8.308, 0.0, 5.193], [-10.385, 1.363, 5.193], [-4.154, 0.0, 5.193], [-6.231, 1.363, 5.193], [-12.462, 0.0, 5.193], [-2.077, 1.363, 5.193], [-8.274, 4.5, 7.215], [-4.19, 4.509, 7.233], [-12.468, 4.639, 7.298], [-10.406, 2.968, 7.28], [-2.066, 2.967, 7.287], [-6.234, 2.81, 7.38], [-4.164, 5.844, 9.298], [-8.344, 5.832, 9.272], [-12.46, 6.171, 9.318], [-2.189, 1.488, 9.494], [-10.287, 1.48, 9.467], [-6.257, 1.299, 9.622], [-9.708, 3.729, 10.942], [-6.192, 3.869, 10.955], [-12.383, 4.515, 11.08], [-2.606, 3.758, 10.973], [-12.588, 5.472, 13.316], [-2.926, 5.442, 13.394], [-9.348, 2.543, 13.541], [-6.151, 5.48, 13.549], [-6.175, 2.539, 13.558], [-9.4, 5.483, 13.575], [-3.046, 2.548, 13.586], [-12.464, 2.506, 13.693], [-7.764, 1.047, 14.693], [-4.616, 1.037, 14.742], [-7.763, 4.023, 14.765], [-10.883, 1.039, 14.812], [-10.893, 3.997, 14.869], [-4.63, 4.011, 14.836], [-1.545, 1.033, 14.901], [-1.515, 3.96, 15.01], [-12.416, 5.473, 16.255], [-6.194, 2.523, 16.221], [-9.314, 2.525, 16.238], [-6.202, 5.493, 16.231], [-9.307, 5.489, 16.242], [-3.102, 5.482, 16.266], [-3.095, 2.51, 16.303], [-12.428, 2.498, 16.337], [-7.75, 1.048, 17.696], [-7.752, 4.0, 17.718], [-4.641, 1.04, 17.734], [-10.87, 1.029, 17.749], [-4.643, 3.999, 17.756], [-10.866, 4.001, 17.774], [-1.531, 1.019, 17.796], [-1.526, 3.996, 17.821], [-12.426, 2.512, 19.284], [-9.302, 2.517, 19.223], [-6.192, 2.518, 19.222], [-3.085, 2.513, 19.283], [-12.423, 5.476, 19.267], [-9.298, 5.481, 19.222], [-6.194, 5.483, 19.221], [-3.09, 5.479, 19.27], [-1.525, 1.037, 20.76], [-10.866, 1.038, 20.716], [-7.741, 1.041, 20.688], [-4.632, 1.041, 20.73], [-1.524, 4.002, 20.76], [-10.865, 4.002, 20.716], [-7.741, 4.002, 20.688], [-4.632, 4.003, 20.731], [-3.074, 5.488, 22.244], [-12.434, 5.486, 22.223], [-9.305, 5.484, 22.168], [-6.174, 5.486, 22.183], [-3.074, 2.526, 22.243], [-12.435, 2.526, 22.223], [-9.304, 2.525, 22.154], [-6.173, 2.525, 22.183]]}, "structure_relaxed_in_r2scan": {"lattice_angstrom": [[0.0, 5.92, 0.0], [-12.462, 0.0, 0.0], [3.544, 0.686, 38.776]], "species": ["V", "V", "V", "V", "V", "V", "V", "V", "V", "V", "V", "V", "V", "V", "V", "V", "V", "V", "V", "V", "V", "V", "V", "V", "As", "As", "As", "As", "As", "As", "As", "V", "In", "In", "In", "Ga", "Ga", "As", "As", "Ga", "As", "As", "In", "As", "In", "As", "In", "Ga", "As", "Ga", "As", "Ga", "As", "As", "In", "As", "In", "As", "In", "Ga", "As", "Ga", "As", "Ga", "As", "As", "In", "As", "In", "As", "In", "Ga", "As", "Ga", "As", "Ga", "As", "As", "As", "As", "In", "In", "In", "Ga", "Ga", "Ga", "As", "As", "As", "In", "In", "As", "In", "Ga", "Ga", "As", "As", "As", "As", "As", "As", "V", "V", "V", "V", "V", "V", "V", "V", "V", "V", "V", "V", "V", "V", "V", "V", "V", "V", "V", "V", "V", "V", "V", "V", "V", "V", "V", "V", "V", "V", "V", "V", "V", "V", "V", "V", "V", "V", "V", "V", "V", "V", "V", "V", "V", "V", "V", "V"], "cartesian_positions_angstrom": [[-11.249, 0.933, -15.378], [-11.253, 3.866, -15.387], [-1.985, 0.885, -15.288], [-1.991, 3.823, -15.304], [-8.121, 3.812, -15.178], [-8.127, 0.847, -15.175], [-5.07, 3.764, -15.078], [-5.078, 0.792, -15.076], [-0.386, 2.396, -13.93], [-0.388, 5.377, -13.97], [-9.709, 2.399, -13.842], [-9.722, 5.368, -13.812], [-3.486, 5.33, -13.718], [-6.611, 2.342, -13.668], [-3.515, 2.356, -13.714], [-6.6, 5.311, -13.63], [-11.331, 0.934, -12.524], [-11.338, 3.87, -12.55], [-1.873, 0.922, -12.453], [-1.89, 3.848, -12.474], [-8.198, 3.892, -12.269], [-4.985, 3.874, -12.162], [-8.224, 0.866, -12.249], [-4.984, 0.862, -12.178], [-9.812, 2.391, -11.189], [-6.638, 2.356, -11.054], [-3.403, 2.36, -11.022], [-0.341, 2.401, -11.158], [-6.64, 5.339, -10.95], [-3.152, 5.345, -11.004], [-10.072, 5.358, -11.069], [-0.388, 5.199, -10.991], [-5.005, 3.901, -8.962], [-9.085, 3.787, -8.798], [-1.282, 3.652, -8.763], [0.001, 5.922, -7.316], [-4.254, 6.017, -7.203], [-6.242, 1.549, -7.495], [-10.386, 1.515, -7.482], [-8.335, 6.059, -7.171], [-2.062, 1.439, -7.385], [-8.308, 4.557, -5.193], [-10.385, 2.96, -5.193], [-4.154, 4.557, -5.193], [-6.231, 2.96, -5.193], [-12.462, 4.557, -5.193], [-2.077, 2.96, -5.193], [-8.308, 0.0, -3.116], [-10.385, 1.363, -3.116], [-4.154, 0.0, -3.116], [-6.231, 1.363, -3.116], [-12.462, 0.0, -3.116], [-2.077, 1.363, -3.116], [-8.308, 4.557, -1.038], [-10.385, 2.96, -1.038], [-4.154, 4.557, -1.038], [-6.231, 2.96, -1.038], [-12.462, 4.557, -1.038], [-2.077, 2.96, -1.038], [-8.308, 0.0, 1.038], [-10.385, 1.363, 1.038], [-4.154, 0.0, 1.038], [-6.231, 1.363, 1.038], [-12.462, 0.0, 1.038], [-2.077, 1.363, 1.038], [-8.308, 4.557, 3.116], [-10.385, 2.96, 3.116], [-4.154, 4.557, 3.116], [-6.231, 2.96, 3.116], [-12.462, 4.557, 3.116], [-2.077, 2.96, 3.116], [-8.308, 0.0, 5.193], [-10.385, 1.363, 5.193], [-4.154, 0.0, 5.193], [-6.231, 1.363, 5.193], [-12.462, 0.0, 5.193], [-2.077, 1.363, 5.193], [-8.298, 4.492, 7.198], [-4.195, 4.486, 7.223], [-12.472, 4.637, 7.289], [-10.418, 2.95, 7.284], [-2.054, 2.957, 7.298], [-6.268, 2.8, 7.398], [-4.192, 5.994, 9.163], [-8.382, 5.795, 9.281], [-12.461, 6.122, 9.346], [-2.176, 1.495, 9.51], [-10.305, 1.461, 9.455], [-6.302, 1.282, 9.651], [-9.692, 3.725, 10.887], [-6.035, 3.899, 10.9], [-12.362, 4.463, 11.099], [-2.598, 3.763, 11.056], [-12.595, 5.396, 13.34], [-2.86, 5.378, 13.476], [-9.329, 2.494, 13.442], [-6.074, 5.429, 13.49], [-6.117, 2.49, 13.469], [-9.402, 5.436, 13.489], [-2.978, 2.437, 13.598], [-12.438, 2.446, 13.717], [-7.728, 0.999, 14.607], [-4.592, 0.974, 14.763], [-7.73, 3.99, 14.689], [-10.839, 0.982, 14.818], [-10.845, 3.939, 14.887], [-4.596, 3.94, 14.858], [-1.484, 0.961, 15.007], [-1.48, 3.874, 15.122], [-12.38, 5.399, 16.295], [-6.173, 2.475, 16.141], [-9.287, 2.482, 16.142], [-6.178, 5.447, 16.156], [-9.28, 5.449, 16.143], [-3.078, 5.394, 16.307], [-3.076, 2.412, 16.336], [-12.39, 2.406, 16.37], [-7.729, 1.047, 17.536], [-7.733, 4.016, 17.566], [-4.659, 0.971, 17.691], [-10.804, 0.972, 17.682], [-4.67, 3.933, 17.712], [-10.804, 3.956, 17.704], [-1.507, 0.899, 17.811], [-1.49, 3.889, 17.829], [-12.37, 2.512, 19.277], [-9.263, 2.621, 19.04], [-6.203, 2.606, 19.069], [-3.106, 2.503, 19.301], [-12.383, 5.469, 19.242], [-9.27, 5.584, 19.05], [-6.194, 5.57, 19.071], [-3.094, 5.446, 19.255], [-1.516, 1.171, 20.769], [-10.851, 1.259, 20.586], [-7.717, 1.34, 20.465], [-4.621, 1.237, 20.646], [-1.519, 4.127, 20.752], [-10.849, 4.223, 20.588], [-7.721, 4.292, 20.463], [-4.614, 4.2, 20.64], [-3.054, 5.804, 22.217], [-12.455, 5.817, 22.149], [-9.312, 5.938, 21.954], [-6.114, 5.922, 22.002], [-3.052, 2.848, 22.216], [-12.445, 2.867, 22.154], [-9.302, 2.965, 21.94], [-6.137, 2.958, 22.014]]}}, {"contact_face": "(110)", "contact_strains_percent": [-0.7, -1.5], "area_angstrom2": 73.8, "formula": "As41Ga21In18V80", "electron_barrier_eV": -0.15, "hole_barrier_eV": 0.67, "interface_energy_J_per_m2": 0.28, "rough_electron_barriers_at_the_semiconductors_upper_and_lower_faces_from_the_field_in_its_middle_eV": [0.08, -0.38], "k_mesh": [4, 4, 1], "largest_force_eV_per_angstrom": 0.046, "relaxation_settled": true, "thickest_mixed_layer_angstrom": 2.3, "contact_atoms": 80, "contact_atoms_over_3.6_angstrom_from_the_semiconductors": 43, "structure_from_the_learned_potential": {"lattice_angstrom": [[4.154, 5.92, 0.0], [-8.308, 5.92, 0.0], [-0.46, 3.604, 40.874]], "species": ["V", "V", "V", "V", "V", "V", "V", "V", "V", "V", "V", "V", "As", "As", "V", "V", "V", "V", "V", "V", "V", "V", "V", "V", "As", "As", "As", "Ga", "Ga", "Ga", "As", "As", "In", "As", "As", "In", "In", "Ga", "Ga", "Ga", "As", "As", "As", "As", "In", "As", "In", "As", "In", "Ga", "As", "Ga", "As", "Ga", "As", "As", "In", "As", "In", "As", "In", "Ga", "As", "Ga", "As", "Ga", "As", "As", "In", "As", "In", "As", "In", "Ga", "As", "Ga", "As", "Ga", "As", "As", "As", "As", "In", "In", "In", "Ga", "Ga", "Ga", "As", "As", "As", "In", "In", "In", "Ga", "Ga", "V", "As", "As", "As", "V", "V", "V", "V", "V", "V", "V", "V", "V", "Ga", "As", "As", "V", "V", "V", "V", "V", "V", "V", "V", "V", "V", "V", "V", "V", "V", "V", "V", "V", "V", "V", "V", "V", "V", "V", "V", "V", "V", "V", "V", "V", "V", "V", "V", "V", "V", "V", "V", "V", "V", "V", "V", "V", "V", "V", "V", "V", "V", "V", "V"], "cartesian_positions_angstrom": [[-0.171, 3.056, -15.985], [-5.616, 9.935, -15.896], [-2.171, 4.6, -15.918], [-0.85, 9.445, -15.882], [-2.88, 10.949, -15.784], [-3.58, 8.451, -15.803], [-6.367, 7.469, -15.787], [3.336, 6.489, -15.798], [-1.478, 7.009, -15.779], [-4.294, 6.019, -15.76], [1.268, 7.968, -15.811], [0.594, 5.524, -15.789], [1.176, 3.499, -13.933], [-3.577, 4.085, -13.861], [-4.235, 10.351, -13.757], [-1.396, 2.724, -13.891], [-2.009, 8.969, -13.666], [-0.782, 5.188, -13.666], [-2.933, 6.602, -13.599], [-5.72, 5.568, -13.593], [-5.08, 7.91, -13.602], [-7.842, 6.981, -13.534], [2.045, 5.875, -13.558], [0.124, 7.47, -13.555], [-3.635, 8.81, -11.87], [-1.425, 7.013, -11.686], [2.252, 7.68, -11.734], [-4.214, 5.834, -11.474], [0.637, 5.514, -11.461], [-4.487, 11.463, -11.43], [-6.463, 7.049, -11.468], [-4.146, 4.568, -9.377], [-2.076, 8.83, -9.486], [0.134, 4.532, -9.285], [-4.193, 10.465, -9.202], [-6.188, 8.746, -9.33], [-2.027, 3.045, -9.383], [-4.142, 5.892, -7.252], [0.023, 5.95, -7.234], [-4.195, 11.865, -7.205], [-2.076, 7.283, -7.341], [2.076, 7.337, -7.32], [-6.228, 7.215, -7.239], [-4.154, 4.557, -5.193], [-2.077, 8.88, -5.193], [-4.154, 10.478, -5.193], [-6.231, 8.88, -5.193], [0.0, 4.557, -5.193], [-2.077, 2.96, -5.193], [-4.154, 5.92, -3.116], [-2.077, 7.283, -3.116], [-8.308, 5.92, -3.116], [-6.231, 7.283, -3.116], [0.0, 5.92, -3.116], [2.077, 7.283, -3.116], [-4.154, 4.557, -1.038], [-2.077, 8.88, -1.038], [-4.154, 10.478, -1.038], [-6.231, 8.88, -1.038], [0.0, 4.557, -1.038], [-2.077, 2.96, -1.038], [-4.154, 5.92, 1.038], [-2.077, 7.283, 1.038], [-8.308, 5.92, 1.038], [-6.231, 7.283, 1.038], [0.0, 5.92, 1.038], [2.077, 7.283, 1.038], [-4.154, 4.557, 3.116], [-2.077, 8.88, 3.116], [-4.154, 10.478, 3.116], [-6.231, 8.88, 3.116], [0.0, 4.557, 3.116], [-2.077, 2.96, 3.116], [-4.154, 5.92, 5.193], [-2.077, 7.283, 5.193], [-8.308, 5.92, 5.193], [-6.231, 7.283, 5.193], [0.0, 5.92, 5.193], [2.077, 7.283, 5.193], [-4.141, 4.44, 7.153], [0.039, 4.571, 7.227], [-4.201, 10.458, 7.247], [-2.016, 2.958, 7.29], [-2.136, 8.859, 7.321], [-6.224, 8.795, 7.378], [-0.055, 6.164, 9.078], [-4.03, 5.831, 9.098], [-4.247, 11.757, 9.326], [-6.185, 7.014, 9.439], [2.105, 7.396, 9.475], [-2.194, 7.407, 9.546], [0.838, 4.704, 11.083], [-4.544, 10.075, 11.429], [-3.208, 4.936, 11.628], [-5.365, 7.286, 11.774], [-2.263, 2.36, 11.906], [-2.818, 7.861, 12.228], [-1.91, 10.284, 12.264], [0.448, 2.388, 12.272], [-0.558, 6.823, 12.367], [-6.987, 6.564, 14.043], [0.088, 4.598, 14.065], [-6.145, 8.963, 14.072], [-4.79, 5.378, 14.114], [-1.248, 8.647, 14.187], [-1.962, 6.137, 14.236], [-3.37, 10.083, 14.251], [0.861, 7.114, 14.29], [-0.752, 2.12, 14.308], [-2.772, 3.735, 14.294], [2.84, 5.539, 14.352], [-3.891, 7.705, 14.535], [0.774, 2.654, 16.261], [-6.134, 4.717, 16.292], [-4.77, 9.577, 16.318], [-0.571, 6.63, 16.34], [-3.375, 5.704, 16.332], [-1.256, 4.183, 16.358], [-5.528, 7.125, 16.356], [1.411, 5.086, 16.389], [-4.051, 12.046, 16.412], [0.06, 9.127, 16.415], [2.148, 7.606, 16.428], [-2.57, 8.178, 16.522], [-1.981, 6.148, 18.518], [-2.672, 3.69, 18.526], [0.788, 7.125, 18.53], [-4.064, 7.64, 18.544], [-4.748, 5.194, 18.494], [-1.268, 8.644, 18.578], [-6.135, 9.095, 18.486], [-6.837, 6.643, 18.551], [-3.379, 10.104, 18.531], [0.09, 4.648, 18.535], [-0.605, 2.191, 18.519], [2.849, 5.637, 18.541], [-3.366, 5.662, 20.703], [0.1, 9.122, 20.7], [-0.591, 6.641, 20.706], [-5.441, 7.146, 20.702], [-1.979, 10.602, 20.715], [-2.68, 8.138, 20.701], [0.786, 2.694, 20.711], [-4.058, 12.061, 20.71], [-4.755, 9.608, 20.71], [-1.288, 4.174, 20.689], [2.174, 7.623, 20.708], [1.481, 5.148, 20.7], [-4.74, 5.177, 22.899], [-1.267, 8.656, 22.846], [-2.004, 6.146, 22.839], [-6.83, 6.632, 22.874], [-3.374, 10.107, 22.908], [-4.062, 7.646, 22.871], [-0.571, 2.207, 22.876], [2.865, 5.651, 22.89], [-6.126, 9.117, 22.907], [-2.663, 3.674, 22.894], [0.8, 7.131, 22.862], [0.108, 4.665, 22.877]]}, "structure_relaxed_in_r2scan": {"lattice_angstrom": [[4.154, 5.92, 0.0], [-8.308, 5.92, 0.0], [-0.455, 3.645, 40.69]], "species": ["V", "V", "V", "V", "V", "V", "V", "V", "V", "V", "V", "V", "As", "As", "V", "V", "V", "V", "V", "V", "V", "V", "V", "V", "As", "As", "As", "Ga", "Ga", "Ga", "As", "As", "In", "As", "As", "In", "In", "Ga", "Ga", "Ga", "As", "As", "As", "As", "In", "As", "In", "As", "In", "Ga", "As", "Ga", "As", "Ga", "As", "As", "In", "As", "In", "As", "In", "Ga", "As", "Ga", "As", "Ga", "As", "As", "In", "As", "In", "As", "In", "Ga", "As", "Ga", "As", "Ga", "As", "As", "As", "As", "In", "In", "In", "Ga", "Ga", "Ga", "As", "As", "As", "In", "In", "In", "Ga", "Ga", "V", "As", "As", "As", "V", "V", "V", "V", "V", "V", "V", "V", "V", "Ga", "As", "As", "V", "V", "V", "V", "V", "V", "V", "V", "V", "V", "V", "V", "V", "V", "V", "V", "V", "V", "V", "V", "V", "V", "V", "V", "V", "V", "V", "V", "V", "V", "V", "V", "V", "V", "V", "V", "V", "V", "V", "V", "V", "V", "V", "V", "V", "V", "V", "V"], "cartesian_positions_angstrom": [[-0.125, 3.028, -15.958], [-5.609, 9.906, -15.897], [-2.184, 4.556, -15.929], [-0.883, 9.384, -15.891], [-2.916, 10.909, -15.767], [-3.576, 8.406, -15.779], [-6.354, 7.425, -15.734], [3.337, 6.476, -15.764], [-1.477, 6.951, -15.786], [-4.298, 5.954, -15.738], [1.285, 7.962, -15.794], [0.602, 5.489, -15.778], [1.251, 3.514, -13.908], [-3.621, 4.03, -13.892], [-4.235, 10.3, -13.725], [-1.377, 2.77, -13.918], [-2.026, 8.91, -13.686], [-0.701, 5.212, -13.65], [-2.943, 6.488, -13.61], [-5.753, 5.479, -13.576], [-5.057, 7.837, -13.56], [-7.854, 7.021, -13.536], [2.108, 5.896, -13.557], [0.128, 7.436, -13.556], [-3.612, 8.779, -11.84], [-1.431, 6.959, -11.693], [2.277, 7.747, -11.756], [-4.223, 5.87, -11.458], [0.741, 5.536, -11.453], [-4.483, 11.443, -11.426], [-6.478, 7.034, -11.43], [-4.151, 4.575, -9.381], [-2.12, 8.887, -9.478], [0.134, 4.552, -9.297], [-4.229, 10.493, -9.172], [-6.206, 8.746, -9.343], [-2.024, 3.049, -9.41], [-4.153, 5.897, -7.258], [0.015, 5.952, -7.25], [-4.212, 11.893, -7.19], [-2.087, 7.294, -7.346], [2.061, 7.359, -7.316], [-6.235, 7.229, -7.236], [-4.154, 4.557, -5.193], [-2.077, 8.88, -5.193], [-4.154, 10.478, -5.193], [-6.231, 8.88, -5.193], [0.0, 4.557, -5.193], [-2.077, 2.96, -5.193], [-4.154, 5.92, -3.116], [-2.077, 7.283, -3.116], [-8.308, 5.92, -3.116], [-6.231, 7.283, -3.116], [0.0, 5.92, -3.116], [2.077, 7.283, -3.116], [-4.154, 4.557, -1.038], [-2.077, 8.88, -1.038], [-4.154, 10.478, -1.038], [-6.231, 8.88, -1.038], [0.0, 4.557, -1.038], [-2.077, 2.96, -1.038], [-4.154, 5.92, 1.038], [-2.077, 7.283, 1.038], [-8.308, 5.92, 1.038], [-6.231, 7.283, 1.038], [0.0, 5.92, 1.038], [2.077, 7.283, 1.038], [-4.154, 4.557, 3.116], [-2.077, 8.88, 3.116], [-4.154, 10.478, 3.116], [-6.231, 8.88, 3.116], [0.0, 4.557, 3.116], [-2.077, 2.96, 3.116], [-4.154, 5.92, 5.193], [-2.077, 7.283, 5.193], [-8.308, 5.92, 5.193], [-6.231, 7.283, 5.193], [0.0, 5.92, 5.193], [2.077, 7.283, 5.193], [-4.13, 4.452, 7.145], [0.063, 4.573, 7.223], [-4.188, 10.474, 7.251], [-2.0, 2.967, 7.307], [-2.12, 8.866, 7.34], [-6.198, 8.792, 7.398], [-0.044, 6.176, 9.101], [-4.019, 5.86, 9.11], [-4.25, 11.743, 9.389], [-6.185, 7.025, 9.466], [2.1, 7.407, 9.505], [-2.17, 7.423, 9.554], [0.852, 4.587, 11.034], [-4.542, 10.014, 11.475], [-3.238, 4.916, 11.633], [-5.364, 7.263, 11.819], [-2.303, 2.302, 11.942], [-2.831, 7.781, 12.272], [-1.926, 10.268, 12.248], [0.405, 2.348, 12.309], [-0.514, 6.756, 12.361], [-6.987, 6.561, 14.07], [0.1, 4.615, 14.098], [-6.179, 8.977, 14.075], [-4.817, 5.391, 14.133], [-1.213, 8.659, 14.173], [-1.946, 6.198, 14.23], [-3.344, 10.077, 14.286], [0.875, 7.137, 14.329], [-0.779, 2.101, 14.356], [-2.761, 3.791, 14.257], [2.839, 5.514, 14.337], [-3.926, 7.707, 14.541], [0.749, 2.646, 16.323], [-6.131, 4.71, 16.31], [-4.79, 9.584, 16.29], [-0.558, 6.64, 16.381], [-3.371, 5.715, 16.303], [-1.246, 4.177, 16.34], [-5.529, 7.116, 16.367], [1.395, 5.09, 16.399], [-4.052, 12.028, 16.421], [0.053, 9.135, 16.368], [2.159, 7.588, 16.437], [-2.554, 8.182, 16.501], [-1.978, 6.143, 18.474], [-2.677, 3.696, 18.481], [0.782, 7.118, 18.495], [-4.065, 7.647, 18.519], [-4.726, 5.196, 18.444], [-1.286, 8.636, 18.559], [-6.156, 9.087, 18.453], [-6.838, 6.638, 18.542], [-3.386, 10.101, 18.494], [0.09, 4.638, 18.53], [-0.618, 2.183, 18.489], [2.843, 5.607, 18.527], [-3.356, 5.658, 20.634], [0.081, 9.126, 20.62], [-0.587, 6.632, 20.62], [-5.446, 7.149, 20.618], [-1.98, 10.596, 20.624], [-2.696, 8.148, 20.622], [0.743, 2.685, 20.647], [-4.057, 12.035, 20.662], [-4.768, 9.609, 20.654], [-1.311, 4.168, 20.615], [2.153, 7.605, 20.63], [1.481, 5.127, 20.639], [-4.733, 5.169, 22.768], [-1.28, 8.643, 22.701], [-2.003, 6.155, 22.716], [-6.842, 6.622, 22.739], [-3.386, 10.1, 22.808], [-4.077, 7.651, 22.717], [-0.588, 2.205, 22.744], [2.863, 5.645, 22.797], [-6.152, 9.111, 22.809], [-2.668, 3.674, 22.783], [0.801, 7.126, 22.73], [0.107, 4.658, 22.757]]}}], "notes_on_the_results": {"notes": ["in cells 1 and 2 the two interfaces together are rich in the semiconductor's anions, as the search could choose among a face's endings and add atoms; a real contact with fewer to draw on could have another barrier", "at electron barriers under 0.17 eV the Fermi level is inside r²SCAN's own conduction band, whose electrons may hold the barrier up", "in 1 of its 3 cells the two crystals have mixed, so the interface isn't abrupt: the barrier there is that of the mixed layer found, and not of the contact's own crystal and face, and the interface energy includes the heat of that reaction, as far as this thin cell and short search let it go", "the search could add or remove atoms at the chemical potentials given, as if from a reservoir, and the interface energy includes what that gained; had the two crystals been their only source, with pure elements left over or the alloy's proportions shifted, the same cells would give 0.27 J/m², or less if those elements reacted in turn", "the calculated gap is 0.2 to 0.4 eV narrower than the measured one"]}, "run_times": ["structure search with the learned potential PET-MAD, 3 runs (100 to 160 atoms): 470 to 662 s each on 16 vCPUs (AMD EPYC).", "r²SCAN relaxation in our DFT code, 3 runs (100 to 160 atoms): 160 to 1,740 s each on 16 vCPUs (AMD EPYC, Intel Xeon).", "r²SCAN single point in our DFT code (100 atoms): 352 s on 16 vCPUs (AMD EPYC).", "r²SCAN single point in our DFT code (149 atoms): 210 s on 16 vCPUs (AMD EPYC).", "r²SCAN single point in our DFT code (160 atoms): 206 s on 60 vCPUs (AMD EPYC)."]}